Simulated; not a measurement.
{"formula": "Mg3Te2Se", "space_group": "Cc", "property": "point defect", "of": {"defect": "F on Se's site"}, "method": {"name": "DD-RSH-CAM supercell at one k-point, with the atoms held where r²SCAN+rVV10 left them after a search in PBEsol, and corrected for its size", "program": "VASP 6.6.1, with our DFT code for the band gap and the permittivities, and pydefect 0.10.1 for the correction", "known_error": "Seventeen donors' levels were 0.19 eV from measured ones on average, but the six deeper than 0.1 eV were 0.4 off and the worst 1.7."}, "notes": ["Charges from +1 to −1 were calculated, in a supercell of 48 atoms whose images lie 11.7 Å apart. There, at one mean-value k-point, away from Γ, VASP relaxed twelve defect structures with PBEsol, and then, with r²SCAN+rVV10, the best at each charge that the defect held. A relaxation stops, often at its first step in the second functional, once it is predicted to gain under 4 meV more in the first or 8 meV in the second, and that gain is counted. One that runs out of steps may have up to 50 meV left. The size correction (after Kumagai and Oba) uses a static permittivity of 7.1.", "Only the nearest neighbours are listed, so longer bonds may be left out.", "The remaining notes are on the crystal's structure and ground state.", "The gap in r²SCAN+rVV10 is typically 20 to 30% too narrow, by our tests.", "With spin–orbit coupling a gap in r²SCAN+rVV10 is usually too narrow, so it needn't be nearer the real one than the gap without."], "structure": {"cell": {"a": 7.672, "b": 13.301, "c": 7.658, "beta": 109.33}, "sites": [["Mg", "4a", 0, 0.0735, 0], ["Mg", "4a", 0.0055, 0.239, 0.5225], ["Mg", "4a", 0.0302, 0.416, 0.023], ["Te", "4a", 0.3851, 0.0843, 0.1393], ["Te", "4a", 0.3874, 0.254, 0.6392], ["Se", "4a", 0.3868, 0.4202, 0.1406]], "relaxed_in": "r²SCAN+rVV10", "starting_structure": "a calculated one from the Alexandria database"}, "values": {"host_band_gap_eV": 3.92, "stable_charges": [1, -1], "further_charges_may_be_stable": true, "transition_levels": [{"charges": "+1/-1", "above_valence_band_eV": 2.91, "below_conduction_band_eV": 1.02}]}, "ground_state": {"method": "r²SCAN+rVV10", "program": "our DFT code", "energy_above_hull_meV_per_atom": 18, "magnetic_order": "none"}, "notes_on_the_results": {"notes": ["VASP then ran DD-RSH-CAM on three of the defect's structures and on the perfect cell, with the atoms held. Those are the states that were stable in r²SCAN or might become so, and the hybrid hasn't tested any other charge. The valence-band top is the perfect cell's highest level, moved by r²SCAN's step from its k-point to the true top, and the gap of 3.9 eV is DD-RSH-CAM's by our DFT code. These values leave out spin–orbit coupling, which narrows the ground state's gap by 0.19 eV. DD-RSH-CAM's share of exact exchange falls from 100% at short range to 21% at long range, which is the inverse of the crystal's electronic permittivity, and is half way between at 0.4 Å.", "As the Fermi level rises through the gap, the defect's charge goes from +1 to −1. (+1/−1) lies 2.91 eV above the valence-band top and 1.02 eV below the conduction-band bottom. It takes more than one electron at once, but there the charge 0 lies 0.02 eV higher, so near that a negative U isn't shown.", "Counting from the valence-band top, the study from r²SCAN+rVV10's energies, in HSE06's gap of 3.2 eV, has (+1/0) at 2.32 eV; (0/−1) at 2.54 eV. That puts (+1/0) 0.88 eV and (0/−1) 0.67 eV below HSE06's conduction-band bottom.", "At a charge of +1, it has 2 Mg at 1.93 Å, where Se had 4 Mg at 2.59 Å (of which 2 Mg are now 3.76 to 4.10 Å away), and lies 0.9 Å off the site, and 2 Mg atoms have moved 0.7 to 0.8 Å away from the defect's site. At a charge of −1, it has 2 Mg at 1.89 Å, where Se had 4 Mg at 2.59 Å (of which 2 Mg are now 3.27 to 3.46 Å away), and lies 1.5 Å off the site."]}, "run_times": {"this_property": ["Our DFT code, r²SCAN DFPT permittivity and Born charges with their ground state (12 atoms, 36 k-points, further k-points of its own for the field's response): 5.5 min on 4 vCPUs (Intel Xeon Platinum 8488C).", "Our DFT code, RPA@r²SCAN dielectric matrix at one q-point with its ground state (12 atoms, 1 k-point, 1,538 empty bands, 150 eV screening cutoff): 24 s on 16 vCPUs (AMD EPYC).", "Our DFT code, DD-RSH-CAM single point (12 atoms, 3×3×3 k-mesh): 84 s on 16 vCPUs (AMD EPYC).", "Our DFT code, DD-RSH-CAM's screened stand-in single point with band energies (12 atoms, 3×3×3 k-mesh, bands at 3 k-points): 2.4 min on 16 vCPUs (AMD EPYC).", "Our DFT code, r²SCAN single point, 2 runs (12 atoms): 9 s (3×3×3 k-mesh) and 24 s (5×5×5 k-mesh) on 4 vCPUs (AMD EPYC).", "Our DFT code, r²SCAN single point with band energies (12 atoms, 3×3×3 k-mesh, bands at 72 k-points): 13 s on 16 vCPUs (AMD EPYC).", "Our DFT code, r²SCAN single point with band energies (12 atoms, 3×3×3 k-mesh, bands at 13 k-points): 17 s on 4 vCPUs (AMD EPYC).", "Our DFT code, HSE06 single point with band energies (12 atoms, 20 k-points, bands at 2 k-points): 1.7 min on 16 vCPUs (AMD EPYC).", "Our DFT code, r²SCAN single point with band energies (12 atoms, 4×4×4 k-mesh, bands at 4 k-points): 24 s on 4 vCPUs (AMD EPYC).", "Our DFT code, r²SCAN DFPT Γ-point phonons, permittivity and Born charges with their ground state (12 atoms, 3×3×3 k-mesh, further k-points of its own for the field's response): 80 s on 16 vCPUs (AMD EPYC).", "pydefect, finite-size charge corrections, 13 runs: 2 to 3 s each on 4 vCPUs (AMD EPYC), summing to 32 s.", "Its runs, timed or not, include those on the perfect crystal, and the semilocal search for the defect's structures."]}}